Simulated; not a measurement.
{"formula": "LaAg3", "space_group": "Cmcm", "property": "electric field gradients and quadrupole couplings", "method": {"name": "r²SCAN", "program": "dft", "known_error": "In our tests on 74 crystals, 83 quadrupole couplings of various elements lay typically 10% from the measured ones, and within 25% four times in five, though small ones can be far off."}, "notes": ["The gradients are for atoms at rest. Vzz is the tensor's principal value of largest size. A coupling is the size of eQVzz/h, for the isotope's tabulated quadrupole moment Q (Stone, IAEA, INDC(NDS)-0833, 2021). A site's number counts its element's sites in the structure's order."], "caution": "Some of these results are doubtful; see the notes after them.", "values": {"sites": {"La": {"Vzz_1e21_V_per_m2": 4.9, "asymmetry": 0.64, "Vzz_axis": "along c", "isotope": "139La", "quadrupole_coupling_size_MHz": 24.4, "highest_NQR_line_MHz": 5.0}, "Ag1": {"Vzz_1e21_V_per_m2": 10.4, "asymmetry": 0.49}, "Ag2": {"Vzz_1e21_V_per_m2": 2.61, "asymmetry": 0.33}}}, "structure": {"cell": {"a": 4.608, "b": 10.595, "c": 7.4}, "sites": [["La", "4c", 0, 0.0844, 0.25], ["Ag", "4c", 0, 0.7917, 0.25], ["Ag", "8f", 0, 0.3726, 0.0574]], "relaxed_in": "r²SCAN", "starting_structure": "a calculated one from the Open Quantum Materials Database"}, "ground_state": {"method": "r²SCAN", "program": "dft", "energy_above_hull_meV_per_atom": 7, "magnetic_order": "none"}, "notes_on_the_results": {"notes": ["At Ag1 and Ag2, a coarser mesh of k-points may change the gradient by up to a quarter, or by 0.04 × 10²¹ V/m² where it is small."]}, "run_times": {"this_property": ["r²SCAN single point with electric field gradients, 2 runs (8 atoms): 12 s (1,120 k-points) and 25 s (2,240 k-points) on 16 vCPUs (AMD EPYC)."]}}